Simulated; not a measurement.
{"formula": "Ca8Pd3Ag2", "space_group": "Cmmm", "property": "plasma frequency and Fermi velocity", "method": {"name": "r²SCAN", "program": "The DFT code and BoltzTraP2 26.3.1", "known_error": "In our tests on 28 metals, its plasma frequencies missed the measured ones by 13% in the median and were mostly too high, most of all in the magnets Fe and FeSn, at 1.7 and 2.6 times the measured."}, "notes": ["BoltzTraP2 interpolated the bands from 112 irreducible k-points. The sums over the Fermi surface are at 300 K, without spin–orbit coupling. The plasma frequency is Drude's, unscreened. All electrons are taken to have one mean free path λ, which isn't calculated. Correlations that make electrons heavier are left out."], "structure": {"cell": {"a": 10.096, "b": 14.39, "c": 5.066}, "sites": [["Ca", "4i", 0, 0.1197, 0], ["Ca", "4i", 0, 0.3815, 0], ["Ca", "8q", 0.2486, 0.3812, 0.5], ["Pd", "2c", 0.5, 0, 0.5], ["Pd", "4g", 0.2514, 0, 0], ["Ag", "4j", 0, 0.2522, 0.5]], "relaxed_in": "r²SCAN", "starting_structure": "a calculated one from the Alexandria database"}, "values": {"plasma_frequency_eV": 3.08, "rms_fermi_velocity_1e5_m_per_s": 4.9, "resistivity_times_mean_free_path_1e-16_ohm_m2": 26.5, "lowest_plasma_frequency_eV": 3.02, "highest_plasma_frequency_eV": 3.17, "resistivity_times_mean_free_path_along_best_axis_1e-16_ohm_m2": 25.4, "resistivity_times_mean_free_path_along_worst_axis_1e-16_ohm_m2": 27.4}, "ground_state": {"method": "r²SCAN", "program": "dft", "energy_above_hull_meV_per_atom": 82, "magnetic_order": "none"}, "notes_on_the_results": {"notes": ["The plasma frequency is 3.17 eV along b, 3.06 along c and 3.02 along a, with a root mean square of 3.08. On their own k-mesh, these sums have 0.43 states per eV and atom at the Fermi level.", "The resistivity times λ is 25.4 × 10⁻¹⁶ Ω m² along b, 26.7 along c and 27.4 along a, with a harmonic mean of 26.5."]}, "run_times": {"this_property": ["r²SCAN single point with band energies, 3 runs (13 atoms, 120 k-points): from 18 s (bands at 48 k-points) to 31 s (bands at 112 k-points) on 16 vCPUs (Intel Xeon), summing to 75 s.", "BoltzTraP2, band interpolation and Boltzmann transport, 2 runs (13 atoms, 8 bands): 3 s (48 irreducible k-points) and 3 s (112 irreducible k-points) on 4 vCPUs (Intel Xeon).", "Together these used 20 vCPU-minutes."]}}